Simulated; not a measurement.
{"formula": "Pt9AuSn2", "space_group": "P4/mmm", "property": "Bader charges", "method": {"name": "r²SCAN, with Bader's analysis of the density", "program": "our DFT code", "known_error": "In our tests on over 100 crystals, our DFT code's and VASP's mean charges of an element differed by 0.01 e in the median, and by about 0.3 e at most, in perchlorates, where our DFT code's match a calculation with all the electrons."}, "notes": ["Sites are numbered by element in the order of the structure's list, and are given only where an element's atoms differ by 0.05 e or more.", "A Bader charge is not an oxidation state: in a salt it's usually smaller, and in an alloy it also counts how the atoms share the space.", "Our own script averages the atoms' charges, and gives any maximum of the density on a bond between two like atoms of a non-metal or metalloid to those atoms.", "Electrons between the atoms, as in an electride, count as an atom's unless the density has a maximum there.", "The values leave out spin–orbit coupling."], "values": {"mean_charges_e": {"Pt": -0.29, "Au": 0.03, "Sn": 1.27}, "charges_of_unlike_sites_e": {"Pt1": -0.04, "Pt2": -0.37, "Pt3": -0.4, "Pt4": -0.24}, "mean_basin_volumes_Å3": {"Pt": 16.8, "Au": 15.9, "Sn": 13.3}}, "structure": {"cell": {"a": 3.996, "c": 12.125}, "sites": [["Pt", "1a", 0, 0, 0], ["Pt", "2e", 0, 0.5, 0.5], ["Pt", "2g", 0, 0, 0.3358], ["Pt", "4i", 0, 0.5, 0.1677], ["Au", "1c", 0.5, 0.5, 0], ["Sn", "2h", 0.5, 0.5, 0.3278]], "relaxed_in": "r²SCAN", "starting_structure": "a calculated one from the Alexandria database"}, "ground_state": {"method": "r²SCAN", "program": "our DFT code", "energy_above_hull_meV_per_atom": 33, "magnetic_order": "none"}, "run_times": {"this_property": ["Our DFT code, r²SCAN single point with Bader charges (12 atoms, 486 k-points): 56 s on 4 vCPUs (Intel Xeon)."]}}